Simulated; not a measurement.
{"formula": "SrCoRhO6", "space_group": "P1", "property": "band gap", "method": {"name": "HSE06, without phonons or spin–orbit coupling", "program": "dft", "known_error": "In our tests on 44 magnetic insulators of 3d metals, HSE06 missed the measured gap, mostly an edge of absorption, by 0.7 eV on average, and was usually too wide."}, "notes": ["Whether the gap is direct is judged in the zone of the magnetic cell, which is twice as large as the crystal's primitive cell and folds its bands.", "An atomic sphere holds only a third to three quarters of a 4d or 5d ion's spin.", "The remaining notes are on the crystal's structure and ground state.", "The crystal's structure is within 0.1 Å of space group P312.", "r²SCAN+U can choose the wrong magnetic order, or give one to a crystal that really has none.", "With a U, an order of the d orbitals can distort a crystal far more than it really does."], "caution": "Some of these results are doubtful; see the notes after them.", "structure": {"cell": {"a": 4.968, "b": 5, "c": 5.41, "alpha": 89.95, "beta": 89.7, "gamma": 60.62}, "sites": [["Sr", "1a", 0, 0, 0], ["Co", "1a", 0.3296, 0.3277, 0.5007], ["Rh", "1a", 0.6657, 0.668, 0.5013], ["O", "1a", 0.0058, 0.6203, 0.3051], ["O", "1a", 0.0125, 0.3715, 0.6956], ["O", "1a", 0.3682, 0.0161, 0.3084], ["O", "1a", 0.3686, 0.6195, 0.6917], ["O", "1a", 0.6184, 0.0045, 0.6989], ["O", "1a", 0.6242, 0.3675, 0.3116]], "relaxed_in": "r²SCAN+U (U = 2.3 eV on Co)", "starting_structure": "a calculated one from the Alexandria database"}, "values": {"band_gap_eV": 1.48, "gap_type": "indirect", "least_direct_gap_eV": 1.54, "sizes_of_the_largest_moments_within_atomic_spheres_μB": {"Rh": 1.08, "Co": 0.85, "O": 0.4}}, "ground_state": {"method": "r²SCAN+U", "program": "dft", "energy_above_hull_meV_per_atom": 84, "band_gap_eV": 0.61, "magnetic_order": "antiferromagnetic"}, "notes_on_the_results": {"notes": ["HSE06 can hold up moments and open a false gap in a compound of a 4d or 5d metal that is really a metal, as many ruthenates and molybdates are.", "The remaining notes are on the crystal's structure and ground state.", "The crystal's relaxation began in space group P312 with 9 atoms in the primitive cell, and didn't keep that symmetry.", "The ground state leaves out spin–orbit coupling, which is strong on Rh, and can change or remove the moments, and with them the order and any gap."]}, "run_times": {"this_property": ["HSE06 single point with band energies (18 atoms, 32 k-points, bands at 3 k-points, spin-polarised): 1.9 min on 16 vCPUs (AMD EPYC)."]}}